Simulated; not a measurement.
{"formula": "CaYNi2P2", "space_group": "P-3m1", "property": "orbital make-up of the electronic states", "method": {"name": "r²SCAN, with Löwdin's projections of the states", "program": "our DFT code", "known_error": "In our tests on 61 crystals, our DFT code and VASP agreed within 0.05 eV on a centre and 1 point on a share nine times in ten, but another choice of orbitals often changes a share by 10 to 60% of itself, and typically moves a centre by 0.1 eV, or by 0.3 for an early metal's d and 0.7 for a metal's p."}, "notes": ["Our DFT code projects the states on free atoms' orbitals, made orthogonal by Löwdin's method, and our own script averages over energy, so counts and shares are approximate.", "A shell's centre is the mean energy of the middle 80% of its filled states, over all its element's atoms, and its marks are the means around their 10% and 90% points. Its count includes its share of the bonds, so a formally empty shell has one too.", "Energies are from the Fermi level, and states are counted down to −12 eV, or −17 for Y 4d and P 3p. A shell may have gaps between its marks, so its centre is a mean and needn't be a level. Weight in a distant band can pull a mark far out, and the centre too.", "Densities of states are of both spins, and are converged to about 5%, except beside narrow peaks and in dips. Those at the Fermi level are averaged over about 0.1 eV, so beside a steep edge they take in its tail.", "The rest of the states lies in shells that aren't named, such as most elements' outer s, or in no orbital, as between the atoms. Most metals' empty p shells aren't projected on, so their neighbours' counts and shares take in part of that weight.", "The empty d shell of Ca is projected on for the shares, and not for the counts.", "The d shells of Ca and Y are wide enough to take in part of the neighbours' states, so their weight in the filled states and at the Fermi level can be too high."], "structure": {"cell": {"a": 3.86, "c": 8.023}, "sites": [["Ca", "1a", 0, 0, 0], ["Y", "1b", 0, 0, 0.5], ["Ni", "2d", "1/3", "2/3", 0.2601], ["P", "2d", "1/3", "2/3", 0.743]], "relaxed_in": "r²SCAN", "starting_structure": "a calculated one from the Alexandria database"}, "values": {"filled_shells": {"Y 4d": {"electrons_per_atom": 2.1, "centre_eV": null, "lower_mark_eV": null, "upper_mark_eV": -0.7}, "Ni 3d": {"electrons_per_atom": 9.0, "centre_eV": -1.9, "lower_mark_eV": -3.8, "upper_mark_eV": -0.7}, "P 3p": {"electrons_per_atom": 4.2, "centre_eV": -3.69, "lower_mark_eV": -5.4, "upper_mark_eV": -0.8}}, "states_at_the_fermi_level_per_eV_per_atom": 0.27, "mean_states_per_eV_per_atom_in_ranges_from_the_fermi_level": {"−1.5 to 0 eV": 0.89, "−0.3 to 0 eV": 0.33, "0 to 0.3 eV": 0.34, "0 to 1.5 eV": 0.38}, "shares_at_the_fermi_level_percent": {"Ni 3d": 42, "P 3p": 24, "Y 4d": 16, "Ca 3d": 8, "the rest": 10}, "states_at_the_fermi_level_per_eV_per_atom_of_its_element": {"Ca 3d": 0.13, "Y 4d": 0.26, "Ni 3d": 0.34, "P 3p": 0.2}}, "ground_state": {"method": "r²SCAN", "program": "our DFT code", "energy_above_hull_meV_per_atom": 0, "magnetic_order": "none"}, "notes_on_the_results": {"notes": ["Part of Y 4d lies far down, among the s bands, which pull its lower mark down to −8.9 eV, and can pull its centre too, which comes out at −3.09 eV, so neither is given as a value.", "Within 1.5 eV of the Fermi level the density of states, per eV and atom and averaged over about 0.1 eV, is highest (1.31) at −1.35 eV. It stays above half of that from −2.38 to −0.33 eV, which reaches beyond those 1.5 eV. Within 1.5 eV of the Fermi level it is lowest (0.25) at −0.05 eV."]}, "run_times": {"this_property": ["Our DFT code, r²SCAN single point with density of states, 2 runs (6 atoms, 605 k-points, 3,200-point k-mesh for the density of states): 10 to 11 s each on 16 vCPUs (AMD EPYC).", "Of these, the runs added for the analysis of the shells (methods run: r²SCAN) used 2.9 vCPU-minutes.", "Of these, the runs added for the analysis of the Fermi level (methods run: r²SCAN) used 2.7 vCPU-minutes.", "A calculation may also rest on runs that weren't added for it."]}}